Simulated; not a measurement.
{"material": "amorphous As₃₉Ge₁₉S₄₂", "family": "infrared chalcogenide glasses", "design": {"base": "S", "second": "As", "second_percent": 39, "third": "Ge", "third_percent": 19, "fourth": null, "fourth_percent": 0}, "nominal_atomic_percent": {"As": 39.0, "Ge": 19.0, "S": 42.0}, "method": "A learned potential (a NEP) cooled 6 melts of about 100 atoms (starting temperature 1200 K) at 0.7 K/ps, under 0.3 GPa, and another, PET-MAD, annealed them. r²SCAN+rVV10 then relaxed each glass's atoms and volume at 0 K. The melts were cooled under a load, which was chosen to bring six trial glasses near their measured densities. So fast a quench leaves more disorder than a real glass has, and the composition may really crystallise or unmix. VASP then calculated the cells in r²SCAN+rVV10 at one k-point, without spin. A cell counts as relaxed if no force is over 0.15 eV/Å. A learned potential proposes how the ions follow a strain or a field, and directions in which it slides are pinned. That can leave one cell's modulus a fifth too high. The moduli are Voigt's averages, an upper bound. Neighbours are counted within 0.4 Å of the sum of their covalent radii but not across four-membered rings, and their means are over the atoms. The mean bond length averages each kind of bond's median. The formation energy is from the elements' crystals and molecules, whose runs had their own cutoff and k-meshes, with no correction. The electrons' responses are plain r²SCAN's. The spectrum is of independent electrons on a finer mesh, with the empty bands raised by HSE06's shift. Tauc's line is fitted where α is 100,000 to 400,000 per cm. The index is at 1550 nm, from that spectrum alone. The index leaves out the defects' absorption, below the Tauc gap or under 0.25 eV in r²SCAN. A nearly gapless cell's index can be a fifth from the others'.", "check_against_measurements": {"summary": "Against measurements on chalcogenide films and glasses, this method's mean error, and its root-mean-square error in a change, were: density 3% low and 4% (32 cases, and 1 with no value); Young's modulus 14% low and 20% (32 cases); index 7% high and 11% (18 cases); dielectric constant κ 4% high and 24% (8 cases, and 2 with no value); Tauc gap 22% low and 29% (27 cases). Over amorphous materials of all sorts, they were 1% high and 2% for 50 bond lengths, and 1% high and 13% for 53 coordination numbers. Between like materials the Tauc gap did no better than predicting no change. There were too few cases to judge dielectric constant κ. No formation energy or thermal conductivity was compared.", "properties": {"density": {"bar": "met", "least_change_taken_as_resolved": "10%"}, "Young's modulus": {"bar": "missed, with an error in a change of 20%, against a bar of 13% and 44% for predicting no change", "least_change_taken_as_resolved": "22%"}, "refractive index": {"bar": "missed, with an error in a change of 11%, against a bar of 3.5% and 22% for predicting no change", "least_change_taken_as_resolved": "13%"}, "mean bond length": {"bar": "missed, with an error in a change of 2.7% among films, against a bar of 2% and 22% for predicting no change", "least_change_taken_as_resolved": "4%"}, "mean coordination number": {"bar": "missed, with an error in a change of 13% (15% among films), against a bar of 10% and 69% for predicting no change", "least_change_taken_as_resolved": "17%"}}, "failed": {"Tauc gap, between like materials": "an error in a change of 29%, against a bar of 9% and 24% for predicting no change"}}, "remarks": ["Tauc's line is fitted to the cells' mean r²SCAN spectrum of independent electrons, raised by that much, where α is 100,000 to 400,000 cm⁻¹."], "density_g_per_cm3": {"mean": 3.619, "standard_error": 0.018, "cells": 6}, "youngs_modulus_gpa": {"mean": 24.798, "standard_error": 0.9, "cells": 6}, "refractive_index": {"mean": 2.776, "standard_error": 0.031, "cells": 4}, "static_dielectric_constant": {"mean": 9.959, "standard_error": 0.415, "cells": 4}, "tauc_gap_ev": {"mean": 1.447, "standard_error": 0.082, "cells": 4}, "mean_coordination": {"mean": 2.767, "standard_error": 0.007, "cells": 6}, "mean_bond_length_angstrom": {"mean": 2.347, "standard_error": 0.003, "cells": 6}, "formation_energy_ev_per_atom": {"mean": -0.1, "standard_error": 0.002, "cells": 6}, "reuss_lower_bound_on_youngs_modulus_gpa": 22.69, "neighbours": {"As": {"As": {"number": 1.983, "median_distance_angstrom": 2.498}, "Ge": {"number": 0.35, "median_distance_angstrom": 2.471}, "S": {"number": 0.692, "median_distance_angstrom": 2.276}}, "Ge": {"As": {"number": 0.719, "median_distance_angstrom": 2.471}, "Ge": {"number": 0.158, "median_distance_angstrom": 2.524}, "S": {"number": 3.026, "median_distance_angstrom": 2.244}}, "S": {"As": {"number": 0.643, "median_distance_angstrom": 2.276}, "Ge": {"number": 1.369, "median_distance_angstrom": 2.244}}}, "spectrum": {"note": "Near and below the gap it includes the defect states that so fast a quench leaves.", "photon_energy_ev": [0.4, 0.9, 1.4, 1.9, 2.4, 2.9, 3.4, 3.9, 4.4], "epsilon_2": [0.0, 0.0, 1.287, 1.553, 3.075, 4.439, 6.24, 7.681, 8.676]}, "notes_on_the_results": {"remarks": ["HSE06's highest filled and lowest empty levels at Γ, which may be a defect's, lie 1.37, 1.17, 1.26, 1.32 eV apart in the cells. It puts the six levels on each side of the gap 0.47 eV further apart, on average, than r²SCAN does.", "The cells' own indices are 2.722, 2.842, 2.726, 2.813, and those cells' mean density is 3.593 g/cm³."]}, "run_times": ["melt and quench on a learned NEP in LAMMPS, and an anneal on PET-MAD-S 1.6, 6 runs (98 to 102 atoms): 1,149 to 1,308 s each on 4 vCPUs (AMD EPYC).", "r²SCAN+rVV10 relaxation in VASP, 6 runs (98 to 102 atoms): 512 to 1,078 s each on 16 vCPUs (AMD EPYC, Intel Xeon).", "r²SCAN response to a field in VASP, 4 runs (98 to 102 atoms): 1,284 to 3,740 s each on 16 vCPUs (AMD EPYC, Intel Xeon).", "r²SCAN+rVV10 force constants in VASP, 4 runs (98 to 102 atoms): 509 to 898 s each on 16 vCPUs (AMD EPYC, Intel Xeon).", "r²SCAN+rVV10 elastic constants in VASP, 6 runs (98 to 102 atoms): 648 to 1,303 s each on 16 vCPUs (AMD EPYC, Intel Xeon).", "HSE06 levels in VASP, 4 runs (98 to 102 atoms): 134 to 223 s each on 16 vCPUs (AMD EPYC).", "r²SCAN optical spectrum in VASP, 4 runs (98 to 102 atoms): 368 to 629 s each on 16 vCPUs (AMD EPYC, Intel Xeon)."]}